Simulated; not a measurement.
{"formula": "Na2NiInF7", "space_group": "Pnma", "property": "Bader charges", "method": {"name": "r²SCAN+U (U = 2.4 eV on Ni), with Bader's analysis of the density", "program": "our DFT code", "known_error": "In our tests on over 100 crystals, our DFT code's and VASP's mean charges of an element differed by 0.01 e in the median, and by about 0.3 e at most, in perchlorates, where our DFT code's match a calculation with all the electrons."}, "notes": ["A Bader charge is not an oxidation state: in a salt it's usually smaller, and in an alloy it also counts how the atoms share the space.", "Our own script averages the atoms' charges, and gives any maximum of the density on a bond between two like atoms of a non-metal or metalloid to those atoms.", "The remaining notes are on the crystal's structure and ground state.", "In our tests on five chlorides and bromides, the gap in r²SCAN with a U was up to 1.5 eV too narrow. We have tested no fluoride, whose gap may be several eV too narrow.", "r²SCAN+U can choose the wrong magnetic order, or give one to a crystal that really has none."], "structure": {"cell": {"a": 10.249, "b": 7.311, "c": 7.458}, "sites": [["Na", "4a", 0, 0, 0], ["Na", "4c", 0.232, 0.25, 0.2542], ["Ni", "4b", 0, 0, 0.5], ["In", "4c", 0.2279, 0.25, 0.7271], ["F", "4c", 0.0742, 0.25, 0.4894], ["F", "4c", 0.1387, 0.25, 0.9781], ["F", "4c", 0.3472, 0.25, 0.5055], ["F", "8d", 0.1325, 0.5528, 0.3119], ["F", "8d", 0.128, 0.509, 0.7022]], "relaxed_in": "r²SCAN+U (U = 2.4 eV on Ni)", "starting_structure": "a calculated one from the Materials Project"}, "values": {"mean_charges_e": {"Na": 0.91, "Ni": 1.5, "In": 2.2, "F": -0.79}, "mean_basin_volumes_Å3": {"Na": 8.4, "Ni": 8.9, "In": 11.0, "F": 14.7}}, "ground_state": {"method": "r²SCAN+U", "program": "our DFT code", "energy_above_hull_meV_per_atom": 0, "magnetic_order": "antiferromagnetic"}, "run_times": {"this_property": ["Our DFT code, r²SCAN+U single point with Bader charges (44 atoms, 72 k-points, spin-polarised): 1.9 min on 16 vCPUs (AMD EPYC)."]}}